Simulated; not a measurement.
{"formula": "K3Li2NbF9", "space_group": "P-3m1", "property": "magnetic ground state among collinear orders", "method": {"name": "r²SCAN", "program": "dft", "known_error": "On insulators without a U in our tests, it told rightly whether a magnet has a net moment or is an antiferromagnet in 124 of 135, missed measured ordered moments by 0.4 μB on average, and gave an order to 9 of 22 that really have none. Its competing phases and elements may have used any of our builds. Put on one zero, their energies agreed within 0.13 meV per atom in nine of ten, but about one magnetic run in fifty ended in another state."}, "notes": ["The moments are spins alone, and a site's is that within a sphere whose radius is about 0.4 of its atom's shortest bond. That holds only a third to three quarters of a 4d or 5d ion's spin."], "caution": "Some of these results are doubtful; see the notes after them.", "values": {"magnetic_order": "ferromagnetic", "kind_of_order_is_decided_in_this_method": false, "net_moment_μB_per_formula_unit": 1.0, "magnetisation_T": 0.057, "site_moments_μB": {"Nb": 0.48}, "list_of_orders": [{"order": "spins opposed in 2/3 of the Nb–Nb pairs at 5.77 Å and all at 7.13 Å", "energy_meV_per_magnetic_atom": -0.1}, {"order": "spins opposed in 2/3 of the Nb–Nb pairs at 5.77 Å and none at 7.13 Å", "energy_meV_per_magnetic_atom": -0.1}, {"order": "spins opposed in none of the Nb–Nb pairs at 5.77 Å and all at 7.13 Å", "energy_meV_per_magnetic_atom": 0.0}, {"order": "parallel spins", "energy_meV_per_magnetic_atom": 0}]}, "structure": {"cell": {"a": 5.766, "c": 7.131}, "sites": [["K", "1a", 0, 0, 0], ["K", "2d", "1/3", "2/3", 0.2887], ["Li", "2d", "1/3", "2/3", 0.8778], ["Nb", "1b", 0, 0, 0.5], ["F", "3e", 0.5, 0, 0], ["F", "6i", 0.1664, 0.8336, 0.6503]], "relaxed_in": "r²SCAN", "starting_structure": "a calculated one from the Alexandria database"}, "ground_state": {"method": "r²SCAN", "program": "dft", "energy_above_hull_meV_per_atom": 42}, "notes_on_the_results": {"notes": ["By their coarse meshes of k-points, the list's energies can be several meV off.", "The lowest orders that were compared lie within 1 meV per magnetic atom of each other, so in this method the crystal would order only below about 10 K, if at all, unless other pairs of spins couple more strongly.", "The magnetic order is undecided, since the lowest states are too close to rank with confidence. One of them has opposed spins and no net moment, and the values are for another.", "No state is clearly lower than this one, of those found from five collinear starts. The list's distances and energies, per Nb, are from rougher runs with fewer k-points, on the structure relaxed from parallel spins. With the full k-points, and relaxed only where that promised a gain, the best other state lies 0.1 meV per Nb lower. That is so slight that parallel spins are shown by convention. The list leaves out the state without moments, which lies at +531.", "Without a U, the gap in r²SCAN of a compound with moments on an open d shell can be several times too narrow."]}}